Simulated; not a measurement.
{"formula": "Mo2AlC", "space_group": "P6_3/mmc", "property": "optical response and colour of a metal", "method": {"name": "r²SCAN", "program": "dft", "known_error": "In our tests on 21 metals, its reflectance near 633 nm missed the measured one by 4 percentage points in the median, but by 19 to 28 in copper, TiN and AuAl₂, and in an earlier test by 38 in VN."}, "notes": ["The spectrum is that of independent particles, without local fields or spin–orbit coupling. The free electrons' damping isn't calculated, but taken as 0.1 eV. The transitions between bands are smeared by 0.1 eV, and their lifetimes, which would smooth peaks and dips, are left out.", "A reflectance is a flat surface's at normal incidence, and the colour is that of its mirror reflection in daylight. They and ε are means over polarisations. The film is free-standing and has that mean ε, and the sunlight is AM1.5G. The sphere is far smaller than the wavelength, and a value for a range is a mean over photon energy. The dip is the lowest clear local minimum from 390 to 750 nm, and its place is only rough.", "The lowest plasmon is taken as the first energy at which ε₁ rises through zero with an ε₂ under 2, or under 5 if that zero is sharp. The strongest peak of energy loss can lie far higher. Over 8 eV ε₁ often grazes zero, so the plasmon can be many eV wide, and another zero could have counted. Its energy hasn't been tested against measurement."], "structure": {"cell": {"a": 3.011, "c": 13.454}, "sites": [["Mo", "4f", "1/3", "2/3", 0.5893], ["Al", "2c", "1/3", "2/3", 0.25], ["C", "2a", 0, 0, 0]], "relaxed_in": "r²SCAN", "starting_structure": "a calculated one, made by putting other elements into a structure from the Materials Project or the Crystallography Open Database and relaxing it with the learned potential PET-OMat"}, "values": {"unscreened_plasma_energy_of_free_electrons_eV": 4.97, "least_unscreened_plasma_energy_over_polarisations_eV": 3.22, "polarisation_of_plasmon_and_onset": "across c", "lowest_plasmon_eV": 23.12, "interband_onset_eV": null, "reflectance_percent": {"450 nm": 41, "550 nm": 45, "633 nm": 58, "650 nm": 58}, "permittivity_at_633_nm": {"ε1": -1.4, "ε2": 15}, "dip_in_reflectance": {"wavelength_nm": 490, "reflectance_percent": 32}, "interband_ε2": {"0.5 eV": 31, "0.75 eV": 18, "1 eV": 22, "1.25 eV": 30, "1.5 eV": 27, "2 eV": 14, "3 eV": 19, "5 eV": 9.5}, "plasmonic_quality_−ε1/ε2_at_633_nm": 0.09, "colour_CIELAB": {"L*": 73, "a*": 14, "b*": 8, "C*": 16}, "sunlight_absorbed_by_an_opaque_piece_percent": 45, "daylight_through_a_10_nm_film_percent": 39, "width_of_hyperbolic_range_eV": 0.0, "absorption_of_a_small_sphere_in_water_um2_per_um3": {"400 to 700 nm": 14, "700 to 1350 nm": 4.3}, "mean_interband_ε2_from_800_to_2500_nm": 24}, "ground_state": {"method": "r²SCAN", "program": "dft", "energy_above_hull_meV_per_atom": 65, "magnetic_order": "none"}, "notes_on_the_results": {"notes": ["The free electrons' plasma energy is 4.97 eV (5.6 across c and 3.2 along c). The plasmon is given for light polarised across c, where the crystal conducts best. That polarisation's ε₁ first rises through zero at 1.14 eV, but with an ε₂ of 31 that is too damped to count as a plasmon. The lowest zero that is sharp, or has little loss, is the plasmon at 23.12 eV.", "Up to 8 eV, the mean ε₂ of the transitions between bands has local peaks of 31 at 1.3 eV, 20 at 3.0 eV and 15 at 6.1 eV. For light polarised across c, the ε₂ of the transitions between bands is already over 1 at 0.3 eV, the lowest energy that is looked at, so no onset is given. A clear window, in which it stays under 1 just above the plasmon, is looked for only where the plasmon lies under 5 eV.", "At 633 nm, by axis, ε is −8.9 + 14i across c and 14 + 17i along c. Depending on the polarisation, it reflects 63% across c and 46% along c, a contrast of 17 points.", "Between 0.5 and 5 eV, a small sphere of it in water absorbs with its most prominent peak at 2.28 eV, where its cross-section for each volume is 26 μm² per μm³ and ε is −1.7 + 6.5i for the polarisation that absorbs most. By 5 eV that cross-section has risen further, to 47. The sphere's plasmon needs ε₁ near −3.5 and a small ε₂.", "From 1.23 eV to 2.33 eV, ε₁ is negative for one polarisation and positive for another, and that is the widest of several such stretches. But to count as hyperbolic it has to be larger in size than ε₂ in both, and no such range is 0.05 eV wide. Within that stretch it comes nearest at 2.08 eV, where ε is −7.0 + 11i across c and 13 + 17i along c."]}, "run_times": {"this_property": ["r²SCAN single point with independent-particle optics (8 atoms, 784 k-points, 54 empty bands, k·p interpolation between the k-points): 7.6 min on 4 vCPUs (AMD EPYC)."]}}